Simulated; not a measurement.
{"formula": "Pr3NdZr4O14", "space_group": "R-3m", "property": "electric field gradients and quadrupole couplings", "method": {"name": "r²SCAN", "program": "our DFT code", "known_error": "In our tests on 74 crystals, 83 quadrupole couplings of various elements lay typically 10% from the measured ones, and within 25% four times in five, though small ones can be far off."}, "notes": ["The gradients are for atoms at rest. Vzz is the tensor's principal value of largest size. A coupling is the size of eQVzz/h, for the isotope's tabulated quadrupole moment Q (Stone, IAEA, INDC(NDS)-0833, 2021). A site's number counts its element's sites in the structure's order.", "Any hyperfine field from the 4f moments of Pr and Nd is left out.", "The remaining notes are on the crystal's structure and ground state.", "Pr and Nd are calculated as trivalent, with their 4f electrons held in the core, so those moments and levels are left out. Their PAW files are pslibrary's, regenerated with an added f projector that was set by agreement with VASP.", "Pr's filled 4f level can really lie above the anions' bands, and narrow the gap greatly.", "The gap in r²SCAN is usually too narrow, unless a real 4f level lies inside it."], "caution": "Some of these results are doubtful; see the notes after them.", "values": {"sites": {"Pr": {"Vzz_1e21_V_per_m2": null}, "Nd": {"Vzz_1e21_V_per_m2": null}, "Zr1": {"Vzz_1e21_V_per_m2": 12.5, "asymmetry": 0.0, "isotope": "91Zr", "quadrupole_coupling_size_MHz": 53.4, "highest_NQR_line_MHz": 16.0}, "Zr2": {"Vzz_1e21_V_per_m2": 12.6, "asymmetry": 0.03, "isotope": "91Zr", "quadrupole_coupling_size_MHz": 53.5, "highest_NQR_line_MHz": 16.0}, "O1": {"Vzz_1e21_V_per_m2": 0.018, "asymmetry": 0.0, "Vzz_axis": "along c (towards a neighbouring Nd)", "isotope": "17O", "quadrupole_coupling_size_MHz": 0.011, "highest_NQR_line_MHz": 0.003}, "O2": {"Vzz_1e21_V_per_m2": 2.16, "asymmetry": 0.93, "Vzz_axis": "at 65° to its shortest bond (to Zr)", "isotope": "17O", "quadrupole_coupling_size_MHz": 1.34, "highest_NQR_line_MHz": 0.358}, "O3": {"Vzz_1e21_V_per_m2": -2.16, "asymmetry": 0.99, "isotope": "17O", "quadrupole_coupling_size_MHz": 1.34, "highest_NQR_line_MHz": 0.354}}}, "structure": {"cell": {"a": 7.601, "c": 18.623}, "sites": [["Pr", "9d", 0.5, 0, 0.5], ["Nd", "3a", 0, 0, 0], ["Zr", "3b", 0, 0, 0.5], ["Zr", "9e", 0.5, 0, 0], ["O", "6c", 0, 0, 0.124], ["O", "18h", 0.1388, 0.8612, 0.4444], ["O", "18h", 0.1391, 0.8609, 0.6942]], "relaxed_in": "r²SCAN", "starting_structure": "a guess, made by putting other elements into another crystal's structure, and relaxing or resizing it with learned potentials"}, "ground_state": {"method": "r²SCAN", "program": "our DFT code", "energy_above_hull_meV_per_atom": 0, "magnetic_order_without_4f_moments": "none"}, "notes_on_the_results": {"notes": ["In 10²¹ V/m², Vzz comes out as −18.7 (asymmetry 0.02) at Pr and −21.4 (asymmetry 0.00) at Nd. That isn't given as a value, since the 4f electrons are frozen as a round shell, which leaves out their own gradient.", "By Löwdin's projections, O1's p orbital along the axis of Vzz holds 1.67 electrons, and the two across it 1.67 each on average; O2's p orbital along the axis of Vzz holds 1.66 electrons, and the two across it 1.68 each on average; O3's p orbital along the axis of Vzz holds 1.68 electrons, and the two across it 1.67 each on average. These counts move charge from anions to cations, so they compare only between sites with like neighbours, and to about 0.03 electron. In our tests an imbalance of under 0.2 electron followed the gradient poorly.", "Where the asymmetry is near 1, Vzz's sign and axis say little."]}, "run_times": {"this_property": ["Our DFT code, r²SCAN single point with electric field gradients (22 atoms, 5×5×5 k-mesh): 14 s on 4 vCPUs (Intel Xeon).", "Our DFT code, r²SCAN single point (22 atoms, 5×5×5 k-mesh): 22 s on 4 vCPUs (Intel Xeon).", "Together these used 2.4 vCPU-minutes."]}}